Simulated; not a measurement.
{"formula": "C4H8BNaO4", "space_group": "C2/c", "property": "lattice thermal conductivity", "of": {"temperature_K": 600}, "method": {"name": "the phonons' Boltzmann equation with three-phonon, four-phonon and isotope scattering, and wave-like tunnelling between branches, on forces from r²SCAN+rVV10", "program": "The DFT code, phono3py 4.13 and FourPhonon 1.3, with our own scripts for the force constants", "known_error": "In our tests near 300 K, some in PBEsol, crystals that were too anharmonic for this method or had imaginary modes came out at 0.3 to 4 times the measured value."}, "notes": ["An element's sites are numbered in the order in which the structure lists them.", "Wavevectors q are in the reciprocal axes of the conventional cell.", "The remaining notes are on the crystal's structure and ground state.", "The gap in r²SCAN+rVV10 is typically 20 to 30% too narrow, by our tests."], "caution": "Some of these results are doubtful; see the notes after them.", "values": {"conductivity_W_per_m_K": null}, "structure": {"cell": {"a": 7.892, "b": 14.244, "c": 5.694, "beta": 104.48}, "sites": [["Na", "4e", 0, 0.0821, 0.25], ["H", "8f", 0.1009, 0.4041, 0.9444], ["H", "8f", 0.1439, 0.3209, 0.4002], ["H", "8f", 0.1512, 0.4722, 0.215], ["H", "8f", 0.1975, 0.2621, 0.1554], ["B", "4e", 0, 0.8806, 0.25], ["C", "8f", 0.1964, 0.4145, 0.1186], ["C", "8f", 0.2254, 0.3247, 0.2712], ["O", "8f", 0.0954, 0.1719, 0.603], ["O", "8f", 0.1366, 0.0633, 0.9192]], "relaxed_in": "r²SCAN+rVV10", "starting_structure": "a measured one from the Crystallography Open Database"}, "ground_state": {"method": "r²SCAN+rVV10", "program": "dft", "energy_above_hull_meV_per_atom": 188, "magnetic_order": "none"}, "notes_on_the_results": {"notes": ["The conductivity isn't settled, since at 600 K the calculated widths of its phonons are on average 53.0% of their frequencies, counting none as over 100%, and we trust this perturbation theory only up to 8%. Without four-phonon scattering, whose calculated rates are unsure once they are so high, the mean width would be 10.4%. The fitted force constants give no imaginary phonon.", "Much of the heat would pass by tunnelling between modes, which this method overestimates in a crystal of weakly bound layers, chains or molecules. The solution itself came to 5.83 W/(m K), as a mean over directions. That and the figures below may be far off, and count as no values. In our tests, crystals that were too anharmonic mostly came out at 0.4 to 0.9 times their measured conductivities, but CuI at 4 times. The force constants were fitted to the forces in 70 randomly displaced supercells, with Born charges found by perturbation theory with r²SCAN.", "By direction, the solution came to 4.68 W/(m K) along a, 6.10 along b and 7.02 along c, and its principal values are 4.33, 6.10 and 7.05. The lowest lies 7° from the normal to b and c. The lowest isn't settled, since much of it is tunnelling between modes, which this method overestimates across weakly bound layers or chains. The middle principal value, 6.10, may be too high, since 100% of it is tunnelling between modes, which this method overestimates across weakly bound chains or molecules.", "The heat capacity is 2.97 MJ/(m³ K). In displacements as large as classical thermal motion's, the cubic forces are 17% of the harmonic ones. The strongest bonds set that figure, which says little of a loosely held atom. Over all the modes, most of which carry little heat, the phonons' widths are on average 53.0% of their frequencies, and would be 10.4% without four-phonon scattering. Four-phonon collisions make 76% of the scattering of those that carry the heat.", "Half of the heat is carried by phonons below 37 cm⁻¹, and nine tenths below 979, in a spectrum that reaches 3076 and whose widest gap runs from 1519 to 2983. Half is carried by free paths of over 0.21 nm, in modes that hold 0.50% of the heat capacity. Half is carried by phonons that are faster than 2.2 km/s, and half by those that live longer than 0.14 ps. These medians follow whichever modes still carry the heat, so more scattering can raise them.", "By frequency, in steps of 200 cm⁻¹ from zero, the shares of the heat are 79, 4, 3, 0, 4 and 9%, with 1% above 1200. By branch, counted from the lowest at each wavevector, the first 6 carry 33, 22, 9, 5, 2 and 1%, and the other 102 together 30%.", "These are the 8 modes with the largest shares of the heat on this mesh of 150 wavevectors, each with its number of equivalent wavevectors, its frequency, speed and lifetime, and their joint share: branch 1 at q = (0, 0, 1/5), ×2, 26 cm⁻¹, 2.4 km/s, 0.84 ps, 8.1%; branch 1 at q = (1/5, 0, −1/5), ×2, 34 cm⁻¹, 2.9 km/s, 0.53 ps, 7.0%; branch 1 at q = (0, 1/3, 1/5), ×4, 24 cm⁻¹, 2.2 km/s, 0.52 ps, 6.3%; branch 2 at q = (1/5, 1/3, −1/5), ×4, 37 cm⁻¹, 2.2 km/s, 0.49 ps, 6.0%; branch 3 at q = (0, 1/3, 0), ×2, 23 cm⁻¹, 2.9 km/s, 0.64 ps, 5.6%; branch 2 at q = (0, 1/3, 0), ×2, 23 cm⁻¹, 2.9 km/s, 0.31 ps, 2.7%; branch 2 at q = (1/5, 0, −1/5), ×2, 37 cm⁻¹, 2.6 km/s, 0.24 ps, 2.4%; branch 2 at q = (0, 0, 1/5), ×2, 27 cm⁻¹, 3.0 km/s, 0.15 ps, 2.3%. The modes nearest Γ also stand for the longer waves that the mesh misses, so their shares, and those of the lowest frequencies, depend on the mesh. The four-phonon rates are sampled at random, so the lifetime and share of a mode that is scattered mostly that way can be far off.", "It would be 4% higher without four-phonon scattering, the same with one isotope of each element, and the same by relaxation times, which treat every collision as resisting the flow. Tunnelling between modes gives 100% of it, or 5.8 W/(m K), which is left out of the shares of the heat above. In grains of 100 nm, whose walls scatter every phonon, it is 5.83 W/(m K), or 100% as much. That includes 5.8 W/(m K) of tunnelling, which was calculated again with the walls' scattering added to the modes' widths. Of the heat in those grains, tunnelling aside, half is carried below 37 cm⁻¹ and nine tenths below 980, and the lowest three branches carry 62%. Tunnelling isn't calculated again for the mean values without four-phonon scattering and with one isotope of each element, but is held at 5.8 W/(m K).", "By the fitted force constants, the lowest optical mode at Γ is 53 cm⁻¹, with 55% of its kinetic energy on C (41% on C2 and 15% on C1), 22% on H (10% on H2) and 14% on O; and the lowest mode of the waves that double the cell, at q = (1/2, 1/2, 0), is 20 cm⁻¹, with 38% of its kinetic energy on O (21% on O2 and 17% on O1), 33% on C (19% on C1 and 13% on C2) and 16% on Na. Under 40 cm⁻¹ the fit can be off by tens of cm⁻¹, and can hide a weak instability. A mode can be low because its atoms are heavy, so these shares needn't show which atom is held most loosely.", "At 600 K its phonons are strongly damped. Heat then also shifts their frequencies, which is left out, and can change the value by a third or more. The widths and the four-phonon share may be too high, and the conductivity too low, since the crystal has stiff bonds, with phonons up to 3076 cm⁻¹, and where such bonds swing, as in a molecular ion, this method can overstate four-phonon scattering. Hydrogen's zero-point motion is large, and its effect on the force constants is left out. In our test, r²SCAN gave LiH 1.5 times its measured conductivity, and NaH 3 times a pressed pellet's.", "In its harmonic spectrum, by frozen waves, a mode at Γ or on the zone's boundary is too soft, beside the calculation's noise, to be sure of its frequency or that it's real."]}, "run_times": {"this_property": ["Drawing of randomly displaced supercells: 7 s on 4 vCPUs (AMD EPYC).", "r²SCAN+rVV10 single point, 74 runs: from 6 s (108 atoms, 3 k-points) to 24 s (180 atoms, 2×2×2 k-mesh) on 16 vCPUs, summing to 13 min.", "r²SCAN DFPT permittivity and Born charges with their ground state (36 atoms, 36 k-points, further k-points of its own for the field's response): 17 s on 16 vCPUs (AMD EPYC).", "phono3py and FourPhonon, phonon Boltzmann transport with three-phonon scattering and randomly sampled four-phonon processes, after a fit of force constants to given forces (36 atoms, 150 three-phonon q-points): 16 min on 16 vCPUs (AMD EPYC).", "Together these used 8.0 vCPU-hours."]}}